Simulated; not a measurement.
{"series": "Adatoms on Cu(100) with a quarter monolayer of Cl", "what_changes": "the adatom", "about": "These values are gathered from the members' own records, and the series may have further members that aren't given here. A pair of members is compared in the methods that have both. The methods disagree on it if two put it in opposite orders, each by more than any stated margin, and it's otherwise too close to tell if one is within that margin. Signs are counted likewise. A percentage is null where the mean size is within the margin. Agreement between methods doesn't show that they're right.", "quantities": [{"quantity": "barrier for hopping, in the easiest direction, in eV", "methods_and_checks": ["Plane-wave PAW in the DFT code. Sites and paths were searched on a learned potential that was corrected to each member's first method, and were converged in every semilocal one, while any hybrid's values are single points. A barrier for hopping is the highest saddle on the lowest route that was found from the adatom's lowest site to a copy of it, less that site's energy. On flat faces, mostly of metals, r²SCAN+rVV10's barriers have a median error of 26% against 87 measurements, which misses our mark of 20%. No strained, capped, alloyed or partly covered metal was among them."], "members": [{"member": "Co", "r²SCAN+rVV10": 0.331, "PBEsol": 0.361, "RPBE": 0.252}, {"member": "Cu", "r²SCAN+rVV10": 0.35, "PBEsol": 0.286, "RPBE": 0.35}, {"member": "Mo", "note": "Its own record lists a doubt.", "r²SCAN+rVV10": 0.64, "PBEsol": 0.6, "RPBE": 1.865}], "agreement": {"margin": 0.02, "all methods": {"on_each_member's_sign": {"agree": 3, "disagree": 0}, "on_each_pair's_order": {"agree": 2, "disagree": 1}}, "PBEsol against r²SCAN+rVV10": {"on_each_member's_sign": {"agree": 3, "disagree": 0}, "on_each_pair's_order": {"agree": 2, "disagree": 0, "too_close_to_tell": 1}, "mean_difference": -0.0247, "mean_absolute_difference_as_percent_of_the_mean_size": 10.1, "mean_absolute_difference_in_changes_between_members_as_percent_of_their_mean_size": 30.4}, "RPBE against r²SCAN+rVV10": {"on_each_member's_sign": {"agree": 3, "disagree": 0}, "on_each_pair's_order": {"agree": 2, "disagree": 0, "too_close_to_tell": 1}, "mean_difference": 0.382, "mean_absolute_difference_as_percent_of_the_mean_size": 98.7, "mean_absolute_difference_in_changes_between_members_as_percent_of_their_mean_size": 422.0}}}, {"quantity": "adsorption energy, in eV", "methods_and_checks": ["Plane-wave PAW in the DFT code. Sites and paths were searched on a learned potential that was corrected to each member's first method, and were converged in every semilocal one, while any hybrid's values are single points. An adsorption energy is from the clean slab and the free atom, and is negative where the atom binds. Against 26 measured adsorption energies of metal atoms, nearly all on metals, r²SCAN+rVV10's median error is 26% (0.53 eV; always guessing the measured median gives 15%), and it binds too strongly in 21. That misses our mark of 10%."], "members": [{"member": "Co", "r²SCAN+rVV10": -3.695, "PBEsol": -4.134, "RPBE": -3.237}, {"member": "Cu", "r²SCAN+rVV10": -3.355, "PBEsol": -3.282, "RPBE": -2.651}, {"member": "Mo", "note": "Its own record lists a doubt.", "r²SCAN+rVV10": -3.827, "PBEsol": -4.544, "RPBE": -3.846}, {"member": "Ru", "note": "Its own record lists a doubt.", "r²SCAN+rVV10": -4.118, "PBEsol": -4.92, "RPBE": -3.72}, {"member": "W", "note": "Its own record lists a doubt, and the adatom is only metastable on the surface.", "r²SCAN+rVV10": -5.014, "PBEsol": -5.892, "RPBE": -5.022}], "agreement": {"margin": 0.02, "all methods": {"on_each_member's_sign": {"agree": 5, "disagree": 0}, "on_each_pair's_order": {"agree": 9, "disagree": 1}}, "PBEsol against r²SCAN+rVV10": {"on_each_member's_sign": {"agree": 5, "disagree": 0}, "on_each_pair's_order": {"agree": 10, "disagree": 0}, "mean_difference": -0.553, "mean_absolute_difference_as_percent_of_the_mean_size": 14.5, "mean_absolute_difference_in_changes_between_members_as_percent_of_their_mean_size": 60.5}, "RPBE against r²SCAN+rVV10": {"on_each_member's_sign": {"agree": 5, "disagree": 0}, "on_each_pair's_order": {"agree": 9, "disagree": 1}, "mean_difference": 0.307, "mean_absolute_difference_as_percent_of_the_mean_size": 7.9, "mean_absolute_difference_in_changes_between_members_as_percent_of_their_mean_size": 51.1}}}]}